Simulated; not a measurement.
{"formula": "Sc2MnPd", "space_group": "P4/mmm", "property": "plasma frequency and Fermi velocity", "method": {"name": "r²SCAN", "program": "The DFT code and BoltzTraP2 26.3.1", "known_error": "In our tests on 28 metals, its plasma frequencies missed the measured ones by 13% in the median and were mostly too high, most of all in the magnets Fe and FeSn, at 1.7 and 2.6 times the measured."}, "notes": ["BoltzTraP2 interpolated the bands from 605 irreducible k-points. The sums over the Fermi surface are at 300 K, without spin–orbit coupling. The plasma frequency is Drude's, unscreened. All electrons are taken to have one mean free path λ, which isn't calculated. Correlations that make electrons heavier are left out.", "These are the figures of the magnetic order that is given, and can change much with that order.", "The remaining notes are on the crystal's structure and ground state.", "r²SCAN can give a metal moments that are too large, or that the real one lacks, and can choose the wrong order."], "values": {"plasma_frequency_eV": 5.18, "rms_fermi_velocity_1e5_m_per_s": 4.9, "resistivity_times_mean_free_path_1e-16_ohm_m2": 10.0, "lowest_plasma_frequency_eV": 4.94, "highest_plasma_frequency_eV": 5.29, "resistivity_times_mean_free_path_along_best_axis_1e-16_ohm_m2": 9.26, "resistivity_times_mean_free_path_along_worst_axis_1e-16_ohm_m2": 12.1, "spin_polarisation_of_current_percent": 55}, "structure": {"cell": {"a": 3.371, "c": 6.494}, "sites": [["Sc", "2g", 0, 0, 0.2539], ["Mn", "1c", 0.5, 0.5, 0], ["Pd", "1d", 0.5, 0.5, 0.5]], "relaxed_in": "r²SCAN", "starting_structure": "a calculated one from the Alexandria database"}, "ground_state": {"method": "r²SCAN", "program": "dft", "energy_above_hull_meV_per_atom": 50, "magnetic_order": "ferromagnetic"}, "notes_on_the_results": {"notes": ["The plasma frequency is 5.29 eV in the ab plane and 4.94 along c, with a root mean square of 5.18.", "The resistivity times λ is 9.26 × 10⁻¹⁶ Ω m² in the ab plane and 12.1 along c, with a harmonic mean of 10.0.", "The mean plasma frequency is 4.56 eV for the majority spin and 2.45 eV for the minority spin, which add in squares. In these sums the two spins have 0.32 and 0.47 states per eV and atom, with root-mean-square velocities of 6.77 and 3.01 × 10⁵ m/s. With one relaxation time, the current's spin polarisation is 55%, in favour of the majority spin."]}, "run_times": {"this_property": ["r²SCAN single point with band energies, 5 runs (4 atoms, 2,744 k-points, spin-polarised): from 13 s (bands at 105 k-points) to 21 s (bands at 320 k-points) on 16 vCPUs (Intel Xeon), summing to 87 s.", "BoltzTraP2, band interpolation and Boltzmann transport, 3 runs (4 atoms, 10 bands): from 19 s (105 irreducible k-points) to 20 s (605 irreducible k-points) on 4 vCPUs (AMD EPYC), summing to 59 s.", "Together these used 27 vCPU-minutes."]}}